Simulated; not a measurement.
{"formula": "SrIr4In2Ge4", "space_group": "I-42m", "property": "refractive index and optical absorption", "method": {"name": "r²SCAN by independent particles, moved to HSE06's gap, without excitons, local fields, phonons or spin–orbit coupling", "program": "dft", "known_error": "In our tests on 54 crystals with direct gaps over 1.2 eV, it missed the refractive index measured below the gap by 3% on average, while Abbe numbers were about a quarter too high, and absorption near the edge was often only half the measured."}, "notes": ["If p, d or f levels of Ir form a band edge, spin–orbit coupling mixes them, which can brighten a weak or forbidden transition, though not one that parity forbids, and can shrink the spread between polarisations.", "The onsets share the error of HSE06's gap. In our tests on nine compounds of Pd, Pt or Ir without moments, none an oxide, fluoride or chloride, HSE06 missed the measured gap by 0.3 eV on average, either way.", "Coordinates of k are in the reciprocal axes of the conventional cell.", "The remaining notes are on the crystal's structure and ground state.", "In an intermetallic compound, boride, carbide or silicide of a transition metal, the gap in r²SCAN can be too wide as well as too narrow."], "caution": "Some of these results are doubtful; see the notes after them.", "values": {"refractive_index_at_long_wavelengths": 4.33, "electronic_permittivity": 18.8, "refractive_index_at_589_nm": 4.6, "refractive_index_at_589_nm_by_polarisation": {"across c": 4.7, "along c": 4.42}, "birefringence_at_long_wavelengths": 0.339, "birefringence_at_589_nm": 0.281, "abbe_number": null, "onset_of_direct_absorption_at_1_per_μm_eV": 0.93, "onset_above_band_gap_eV": 0.48, "onset_of_direct_absorption_at_10_per_μm_eV": 1.18, "direct_absorption_at_589_nm_per_μm": 24, "efficiency_of_an_ideal_solar_cell_0.5_μm_thick_by_direct_absorption_percent": 9.2}, "structure": {"cell": {"a": 6.957, "c": 8.74}, "sites": [["Sr", "2a", 0, 0, 0], ["Ir", "8i", 0.1573, 0.1573, 0.3969], ["In", "4c", 0, 0.5, 0], ["Ge", "8i", 0.1832, 0.1832, 0.6931]], "relaxed_in": "r²SCAN", "starting_structure": "a calculated one, made by putting other elements into a structure from the Materials Project or the Crystallography Open Database and relaxing it with the learned potential PET-OMat"}, "ground_state": {"method": "r²SCAN", "program": "dft", "energy_above_hull_meV_per_atom": 0, "magnetic_order": "none"}, "notes_on_the_results": {"notes": ["Every transition is moved up by 0.23 eV, which makes the least direct gap 0.92 eV, as in HSE06. The band gap in HSE06 is 0.45 eV, and without phonons nothing is absorbed between the two.", "The transition across r²SCAN's least direct gap, at a point near k = (0.29, 0, 0.29), is weak: its Kane energy 2|p|²/m is 0.10 eV, as a mean over polarisations (0.15 across c and 0.01 along c). The first transition at that point whose mean Kane energy is 1 eV or more lies 1.66 eV higher.", "Some polarisation reaches 1 per μm at 0.93 eV, and at 1.05 eV all of them do, a spread of 0.12 eV. By axis, it is first reached at 0.93 eV across c and 1.05 eV along c.", "Up to 8 eV, the mean ε₂, smoothed by 0.1 eV, has peaks of 23 at 2.8 eV and 22 at 3.4 eV.", "Light of 589 nm lies above the direct gap, so the index there is the real part of a complex one, which we haven't tested and which can change fast with the wavelength. The mean index rises by 0.4514 from 656 to 486 nm, for an Abbe number of 8.0, which doesn't count, since the crystal absorbs at or near those wavelengths.", "Sunlight (AM1.5G) offers 66.8 mA/cm² above the band gap of 0.45 eV, of which a film 500 nm thick on a mirror, with no reflection at its front, absorbs 51.3 by direct transitions. With only the radiative loss of a perfect absorber with that gap, a film's efficiency would be 9.2%.", "Spin–orbit coupling, which is left out, narrows the least direct gap by 0.07 eV, and may move the onsets by as much."]}, "run_times": {"this_property": ["HSE06 single point with band energies, 3 runs (11 atoms, 75 k-points): from 41 s (bands at 5 k-points) to 80 s (bands at 12 k-points) on 16 vCPUs, summing to 3.2 min.", "r²SCAN single point with independent-particle optics (11 atoms, 144 k-points, 72-point k-mesh for the optics, 147 bands, k·p interpolation between the k-points): 91 s on 4 vCPUs (AMD EPYC).", "r²SCAN single point with independent-particle optics (11 atoms, 144 k-points, 1 k-point for the optics, 41 empty bands): 33 s on 4 vCPUs (AMD EPYC).", "Together these used 60 vCPU-minutes."]}}